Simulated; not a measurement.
{"formula": "C9H11BO4", "space_group": "P-1", "property": "refractive index and optical absorption", "method": {"name": "r²SCAN+rVV10 by independent particles, moved to HSE06's gap, without excitons, local fields, phonons or spin–orbit coupling", "program": "dft", "known_error": "In our tests on three crystals of molecules or rare-gas atoms the refractive index was 6 to 9% too high, partly because their relaxed cells are denser than the measured ones."}, "notes": ["Local fields, which are strong in a molecule or a molecular ion, would lower the index most along its bonds, and can halve the birefringence, though they hardly changed a carbonate's.", "The onsets rest on HSE06's gap, which is too narrow in such crystals, and leave out excitons, which lower a real edge and so take back much of that error, or reverse it. In our two tests, that gap lay 0.3 and 0.4 eV above the measured edge of absorption.", "Coordinates of k are in the reciprocal axes of the conventional cell.", "The remaining notes are on the crystal's structure and ground state.", "In a crystal of molecules, the gap in r²SCAN+rVV10 was typically 35 to 45% narrower than by G₀W₀ in our tests."], "structure": {"cell": {"a": 5.415, "b": 8.449, "c": 10.132, "alpha": 111.26, "beta": 97.1, "gamma": 95.01}, "sites": [["C", "2i", 0.0488, 0.4747, 0.2922], ["C", "2i", 0.0795, 0.3643, 0.8471], ["C", "2i", 0.1328, 0.503, 0.8077], ["C", "2i", 0.1431, 0.7511, 0.2074], ["C", "2i", 0.2011, 0.7756, 0.7188], ["C", "2i", 0.2451, 0.3156, 0.9519], ["C", "2i", 0.2737, 0.5893, 0.3514], ["C", "2i", 0.3005, 0.167, 0.5217], ["C", "2i", 0.3206, 0.7275, 0.31], ["H", "2i", 0.1623, 0.0522, 0.4844], ["H", "2i", 0.1887, 0.8687, 0.6679], ["H", "2i", 0.2175, 0.8415, 0.8349], ["H", "2i", 0.2328, 0.0699, 0.0758], ["H", "2i", 0.2087, 0.2814, 0.5586], ["H", "2i", 0.3066, 0.5902, 0.8525], ["H", "2i", 0.288, 0.418, 0.0586], ["H", "2i", 0.3669, 0.7125, 0.6947], ["H", "2i", 0.4066, 0.5662, 0.429], ["H", "2i", 0.4205, 0.2789, 0.9143], ["H", "2i", 0.3972, 0.1656, 0.4332], ["B", "2i", 0.1263, 0.8775, 0.1299], ["O", "2i", 0.0238, 0.3447, 0.3391], ["O", "2i", 0.1058, 0.1689, 0.9622], ["O", "2i", 0.2932, 0.0099, 0.1375], ["O", "2i", 0.4697, 0.1559, 0.637]], "relaxed_in": "r²SCAN+rVV10", "starting_structure": "a measured one from the Crystallography Open Database"}, "values": {"refractive_index_at_long_wavelengths": 1.74, "electronic_permittivity": 3.03, "refractive_index_at_589_nm": 1.78, "refractive_index_at_589_nm_by_polarisation": {"at 52° from c": 1.53, "at 45° from a": 1.86, "at 28° from b": 1.93}, "birefringence_at_long_wavelengths": 0.357, "birefringence_at_589_nm": 0.404, "abbe_number": 24, "onset_of_direct_absorption_at_1_per_μm_eV": 4.69, "onset_above_band_gap_eV": 0.01, "onset_of_direct_absorption_at_10_per_μm_eV": 4.72, "direct_absorption_at_589_nm_per_μm": 0, "efficiency_of_an_ideal_solar_cell_0.5_μm_thick_by_direct_absorption_percent": 0.0}, "ground_state": {"method": "r²SCAN+rVV10", "program": "dft", "energy_above_hull_meV_per_atom": 231, "magnetic_order": "none"}, "notes_on_the_results": {"notes": ["Every transition is moved up by 0.76 eV, which makes the least direct gap 4.69 eV, as in HSE06. That is also its band gap, to within 0.02 eV.", "The transition across r²SCAN+rVV10's least direct gap, at the zone-boundary point k = (0.5, 0, 0), is allowed: its Kane energy 2|p|²/m is 1.35 eV, as a mean over polarisations.", "Some polarisation reaches 1 per μm at 4.69 eV, and at 4.84 eV all of them do, a spread of 0.15 eV. The first polarisation lies at 37° from c and the last at 51° from c, 88° apart.", "Up to 12 eV, the mean ε₂, smoothed by 0.1 eV, has peaks of 5.5 at 5.4 eV, 0.86 at 7.0 eV and 0.96 at 7.6 eV.", "The remaining notes are on the crystal's structure and ground state.", "Its volume ends 8% smaller than in the measured structure from which it began. The calculation leaves out thermal and zero-point expansion."]}, "run_times": {"this_property": ["HSE06 single point with band energies (50 atoms, 18 k-points, bands at 7 k-points): 26 s on 16 vCPUs (AMD EPYC).", "r²SCAN+rVV10 single point with independent-particle optics (50 atoms, 45 k-points, 185 bands, k·p interpolation between the k-points): 28 s on 16 vCPUs (AMD EPYC).", "r²SCAN+rVV10 single point with independent-particle optics (50 atoms, 45 k-points, 1 k-point for the optics, 72 empty bands): 21 s on 16 vCPUs (AMD EPYC).", "Together these used 20 vCPU-minutes."]}}